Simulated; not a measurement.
{"formula": "Ca3Bi2F", "space_group": "Pnma", "property": "relaxed structure and formation energy", "method": {"name": "r²SCAN+rVV10", "program": "dft"}, "notes": ["A learned potential took the relaxation's first steps, and DFT finished it. No distortion of lower symmetry was looked for, except any that an order of spins or orbitals brings, so the crystal may be unstable against one.", "The values with spin–orbit coupling rest on a further run, with no atom moved. All the others leave it out.", "The hull is built from a list of measured and predicted phases of these elements, in the same method. Most of those were relaxed by a learned potential and then loosely by DFT, which in a few left the potential's cell as it was.", "Without spin–orbit coupling, which lowers free atoms of Tl, Pb, Bi and Po, the cohesive energy is too high.", "The states at the Fermi level are averaged over about 0.1 eV.", "A label such as Ca1 counts that element's sites, in the structure's order.", "The formation energy is relative to fcc Ca, rhombohedral Bi and F₂ molecules.", "Our list of phases has no other structure of this formula, so none was compared."], "values": {"formation_energy_eV_per_atom": -1.812, "energy_above_hull_meV_per_atom": 36, "cohesive_energy_eV_per_atom": 3.92, "band_gap_eV": 0.0, "states_at_fermi_level_per_eV_per_atom": 0.15, "unenhanced_sommerfeld_coefficient_mJ_per_K2_per_mol_of_atoms": 0.35, "density_g_per_cm3": 5.57, "volume_Å3_per_atom": 27.68, "magnetic_order": "none", "formation_energy_with_spin_orbit_eV_per_atom": -1.807, "band_gap_with_spin_orbit_eV": 0.0, "states_at_fermi_level_with_spin_orbit_per_eV_per_atom": 0.18, "dimensions_of_bonding": 3, "is_polar": false, "nearest_neighbours_Å": {"Ca–F": 2.34, "Ca–Bi": 3.14}, "neighbours": {"Ca1": "2 F at 2.34 Å (118° apart) and 4 Bi (1 at 3.28, 1 at 3.39 and 2 at 3.40 Å)", "Ca2": "1 F at 2.39 Å and 5 Bi (2 at 3.22, 2 at 3.25 and 1 at 3.55 Å)", "Ca3": "1 F at 2.47 Å and 5 Bi (4 at 3.14 and 1 at 3.31 Å)", "Bi1": "7 Ca at 3.25 to 3.55 Å", "Bi2": "7 Ca (4 at 3.14, 2 at 3.22 and 1 at 3.28 Å)", "F": "4 Ca (2 at 2.34, 1 at 2.39 and 1 at 2.47 Å) [FCa₄ tetrahedron, angles 104 to 118°]"}, "shortest_distances_of_other_pairs_Å": {"Ca–Ca": 3.82, "Bi–Bi": 4.0}, "lowest_mixture_of_other_formulas": [{"formula": "Ca5Bi4", "space_group": "Cmce", "share_of_atoms": 0.429, "formation_energy_eV_per_atom": -1.022, "structure_is_from": "our own calculations"}, {"formula": "Ca2BiF2", "space_group": "I4/mmm", "share_of_atoms": 0.357, "formation_energy_eV_per_atom": -2.977, "structure_is_from": "Alexandria"}, {"formula": "Ca5Bi3F", "space_group": "I4/mcm", "share_of_atoms": 0.214, "formation_energy_eV_per_atom": -1.619, "structure_is_by_analogy": true}], "energy_above_that_mixture_meV_per_atom": 36}, "structure": {"cell": {"a": 9.31, "b": 3.998, "c": 17.852}, "sites": [["Ca", "4c", 0.0262, 0.25, 0.1042], ["Ca", "4c", 0.1235, 0.25, 0.5803], ["Ca", "4c", 0.3104, 0.25, 0.7711], ["Bi", "4c", 0.2477, 0.25, 0.9535], ["Bi", "4c", 0.43, 0.25, 0.2193], ["F", "4c", 0.3579, 0.25, 0.635]], "relaxed_in": "r²SCAN+rVV10", "before_relaxation": {"source": "a calculated one from the Alexandria database", "space_group": "Pnma", "cell": {"a": 9.431, "b": 4.043, "c": 18.123}, "sites": [["Ca", "4c", 0.0287, 0.25, 0.1055], ["Ca", "4c", 0.1198, 0.25, 0.583], ["Ca", "4c", 0.3086, 0.25, 0.7703], ["Bi", "4c", 0.2498, 0.25, 0.9532], ["Bi", "4c", 0.4323, 0.25, 0.2196], ["F", "4c", 0.357, 0.25, 0.6335]]}}, "notes_on_the_results": {"notes": ["No moments survive from a start with parallel spins."], "on_the_method": {"known_error": "On compounds with a large volume per atom in our tests, it missed measured formation enthalpies by 0.06 eV per atom and volumes by 1.7% on average. Its competing phases and elements may have used any of our builds. Put on one zero, their energies agreed within 0.13 meV per atom in nine of ten, but about one magnetic run in fifty ended in another state."}}, "run_times": {"relaxation_and_ground_state": ["The learned potential PET-MAD, first guess at the structure, which DFT may not use (24 atoms): 13 s on 4 vCPUs (AMD EPYC).", "r²SCAN+rVV10 single point, 4 runs (24 atoms): from 14 s (60 k-points, light settings) to 40 s (144 k-points) on 16 vCPUs (Intel Xeon), summing to 1.8 min.", "r²SCAN+rVV10 relaxation (24 atoms, 72 k-points, 5 steps): 41 s on 16 vCPUs (Intel Xeon).", "r²SCAN+rVV10 single point with band energies (24 atoms, 80 k-points, bands at 100 k-points): 98 s on 16 vCPUs (Intel Xeon).", "r²SCAN+rVV10 single point with density of states (24 atoms, 32 k-points, 256-point k-mesh for the density of states): 51 s on 16 vCPUs (Intel Xeon).", "r²SCAN+rVV10+SOC single point with density of states (24 atoms, 32 k-points, 256-point k-mesh for the density of states): 2.4 min on 16 vCPUs (Intel Xeon).", "Together these used 2.0 vCPU-hours."]}}